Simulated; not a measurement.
{"formula": "CuAlO2", "space_group": "P6_3/mmc", "property": "point defect", "of": {"defect": "interstitial O"}, "method": {"name": "r²SCAN supercell at one k-point, searched from several starting structures in PBEsol, corrected for its size, and set against HSE06's band edges", "program": "VASP 6.6.1, with our DFT code for the band edges and the permittivity, and pydefect 0.10.1 for the correction", "known_error": "This sort of defect wasn't checked systematically, but donors' levels deeper than 0.1 eV were 0.4 eV from measured ones on average, and anion vacancies' 0.6 eV; formation energies were 0.5 eV off for Schottky and Frenkel pairs, nearly all in halides, and a like calculation of neutral oxygen vacancies was 0.8 eV off."}, "notes": ["Charges from +2 to −2 were calculated, in a supercell of 96 atoms whose images lie 9.9 Å apart. There, at one mean-value k-point, away from Γ, VASP relaxed 17 defect structures with PBEsol, and then, with r²SCAN, the best at each charge that the defect held. A relaxation stops, often at its first step in the second functional, once it is predicted to gain under 4 meV more in the first or 8 meV in the second, and that gain is counted. One that runs out of steps may have up to 50 meV left. The size correction (after Kumagai and Oba) uses a static permittivity of 6.7 to 10.2 by axis.", "The remaining notes are on the crystal's structure and ground state.", "r²SCAN puts Cu's and Ag's filled d levels too high, so such a compound's gap is typically 0.8 to 1.5 eV too narrow, and can close."], "caution": "Some of these results are doubtful; see the notes after them.", "structure": {"cell": {"a": 2.845, "c": 11.295}, "sites": [["Cu", "2c", "1/3", "2/3", 0.25], ["Al", "2a", 0, 0, 0], ["O", "4f", "1/3", "2/3", 0.0853]], "relaxed_in": "r²SCAN", "starting_structure": "a measured one from the Crystallography Open Database"}, "values": {"host_band_gap_eV": 3.49, "stable_charges": [0, -1, -2], "further_charges_may_be_stable": true, "transition_levels": [{"charges": "0/-1", "above_valence_band_eV": 2.11, "below_conduction_band_eV": 1.39}, {"charges": "-1/-2", "above_valence_band_eV": 2.53, "below_conduction_band_eV": 0.96}], "formation_energy_with_fermi_level_at_valence_band_top_eV": {"0": 2.0, "-1": 4.11, "-2": 6.64}, "formation_energy_with_fermi_level_in_mid_gap_eV": 2.0, "growth_for_these_energies": {"favours_the_defect": "most", "chemical_potentials_from_elements_at_0_K_eV": {"O": -1.33}, "in_equilibrium_with": ["solid Al₂O₃ from the Materials Project", "solid CuO from the Materials Project"]}, "opposite_growth": {"chemical_potentials_from_elements_at_0_K_eV": {"O": -1.76}, "in_equilibrium_with": ["elemental Cu", "solid Al₂O₃ from the Materials Project"], "adds_to_formation_energy_eV": 0.43}, "unpaired_electrons": {"0": 2, "-1": 1, "-2": 0}, "capture_of_a_carrier": {"charge_before": -1, "captures": "hole", "zero_phonon_line_eV": 2.11, "relaxation_energy_eV": 0.5, "mean_phonon_energy_meV": 54, "huang_rhys_factor": 9.3, "classical_barrier_to_nonradiative_capture_eV": 1.29, "emission_peak_if_radiative_eV": 1.61, "emission_width_at_300_K_eV": 0.44}}, "ground_state": {"method": "r²SCAN", "program": "our DFT code", "energy_above_hull_meV_per_atom": 0, "magnetic_order": "none"}, "notes_on_the_results": {"notes": ["Aligned by the mean electrostatic potential, HSE06's valence-band top lies 0.86 eV below r²SCAN's, and its conduction-band bottom 0.35 eV above r²SCAN's, whose gap is 2.28 eV with the supercell's settings. Unless it is said below, a deep level stays put while those edges move, so its depth changes by that edge's shift.", "It isn't clear whether one of its orbitals shifts with a band edge from r²SCAN to HSE06, which leaves its donor level (between 2.85 and 3.49 eV below the conduction-band bottom) unsettled.", "At a charge of −2, it has 1 Al at 1.86 Å and 3 Cu at 1.94 Å. At a charge of −1, with one unpaired electron and 72% of the atoms' spin on two Cu and one O, it has 3 Cu at 1.86 to 1.96 Å and 1 Al at 2.06 Å. At a charge of 0, with two unpaired electrons and 76% of the atoms' spin on one O and three Cu, it has 3 Cu at 1.86 Å. At a charge of +1, with one unpaired electron and 51% of the atoms' spin on one Cu and one O, it has 3 Cu at 1.81 to 1.86 Å.", "From its element at 0 K, whatever else that would form, it costs 1.33 eV less.", "At a charge of −1 the defect can capture a hole from the valence-band top, which frees 2.11 eV. The atoms then move, by 2.8 amu^½ Å in mass-weighted distance, and give 0.50 eV to phonons, so the emission peaks at 1.61 eV. Of that relaxation, 0.15 eV is the correction for the cell's size, mostly for the ions' polarisation beyond it. The motion and its forces are only those within the cell. By the forces that set off that motion, the phonons' mean energy is 54 meV, and so the Huang–Rhys factor is 9.3. That makes the band 0.39 eV wide at half its height in the cold, and 0.44 eV at 300 K. The two states' parabolas cross 1.3 eV up, which is the classical barrier to capture without light. Any error in HSE06's gap passes into these energies. Stiff modes rule the phonons' mean energy, so the Huang–Rhys factor is a lower bound. In our tests in GaN, this method's emission peaks were 0.15 to 0.9 eV too low.", "The energy at a charge of +1 turns on whether one of its orbitals shifts with a band edge from r²SCAN to HSE06, so neither that nor its levels are settled. Whether a charge more positive than 0 is stable isn't known, since that turns on an energy that this method can't give.", "These numbers aren't settled, and are only for information. With the Fermi level at the valence-band top, the formation energy came out at 2.74 eV at a charge of +2 and 1.35 eV at +1. Counted from the valence-band top, the runs put the level (+1/0) at 0.65 eV.", "O₂ is taken as no richer than at 1000 K and 1 bar, and all else is at 0 K. With the Fermi level less than 0.17 eV below the conduction-band bottom its energy is below zero, so it would form until it had pushed the Fermi level back.", "Each charge's spin was chosen at a k-point that splits degenerate levels, and in PBEsol unless another came close there, so a higher one may be the true one. Only its likeliest places were calculated, so a lower one may have been missed. Only the nearest neighbours are listed, so longer bonds may be left out. HSE06 often makes so wide a gap too narrow, by a few tenths of an eV or, in the widest, by over 2 eV, so levels may lie further from one edge or both than is given, and one just inside the true gap may be missed. The edges' error also passes into the formation energies of charged states, and of those with a shallow or localised carrier."]}, "run_times": {"this_property": ["Our DFT code, r²SCAN single point (8 atoms, 128 k-points): 3 s on 4 vCPUs (AMD EPYC 9R45).", "Our DFT code, HSE06 single point with band energies (8 atoms, 128 k-points, bands at 4 k-points): 19 s on 16 vCPUs (Intel Xeon).", "Our DFT code, r²SCAN single point with band energies (8 atoms, 300 k-points, bands at 4 k-points): 5 s on 4 vCPUs (Intel Xeon 6975P-C).", "Our DFT code, r²SCAN DFPT Γ-point phonons, permittivity and Born charges with their ground state (8 atoms, 300 k-points, further k-points of its own for the field's response): 28 s on 4 vCPUs (AMD EPYC 9R45).", "pydefect, finite-size charge corrections, 21 runs: 2 to 6 s each on 4 vCPUs, summing to 54 s.", "Its runs, timed or not, include those on the perfect crystal, and any on an element, but not those behind its hull of competing phases."]}}